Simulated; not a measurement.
{"conductor": "TiSi2 (C54)", "space_group": "Fddd", "grain_boundary": "asymmetric 82° boundary (-1 3 -2)/(-1 0 1)", "series": ["Asymmetric high-angle grain boundaries in TiSi2 (C54)"], "method_of_the_energies": "Plane-wave PAW DFT in our DFT code, at 0 K, without vibrations or spin–orbit coupling. The periodic cell has 180 atoms, and two boundaries about 16 Å apart, which an inversion makes alike. r²SCAN relaxed its atoms (to 0.015 eV/Å, on a coarser mesh, and without the program's test for saddles) and its third vector. The energies are single points on a mesh of 24 k-points in the whole zone, in a single layer along the normal, with a Gaussian smearing of 0.15 eV extrapolated to none, and with the search for lower electronic states on. Those in PBEsol and RPBE are on r²SCAN's structures, scaled evenly to each method's own bulk volume. The plane waves fade out smoothly around 450 eV in r²SCAN, 450 eV in PBEsol and 450 eV in RPBE. The boundary's energy is the excess over the perfect crystal, strained as each grain is, on the same k-points in the plane, so that much of their error cancels.", "method_of_the_resistance": "Landauer transmission at zero bias between two semi-infinite perfect crystals, from plane-wave PAW DFT in our DFT code, in r²SCAN, PBEsol and LAK (the meta-GGA of Lebeda, Aschebrock and Kümmel), all on one structure. The junction's potential comes from a slab of 258 atoms, with about 15 Å or more of each crystal, k-points that span 38 Å or more, a Gaussian smearing of 0.1 eV and no search for lower electronic states. Each crystal's potential comes from a bulk run of its own. The plane waves fade out smoothly around 360 eV in r²SCAN, 330 eV in PBEsol and 570 eV in LAK. The conductance per area, G, is averaged over the electrons' energies at 300 K, with the atoms at rest, and is summed over 62 inequivalent k-points in r²SCAN, on a fixed mesh of 12×10. With G₁ and G₂ the perfect crystals' ballistic conductances, the specific resistance is 1/G − (1/G₁ + 1/G₂)/2, a formula that takes the arriving electrons' directions to be randomised. 1 fΩ m² is 10⁻¹⁵ Ω m². The junction is one boundary of the periodic cell, cut midway to the next on each side, and not relaxed again. The program's second, refined self-consistent run was left out.", "structure_found_by": "Learned potentials only proposed the structures. 4 independent searches, and one more from their best, made 17,601 trials on the learned PET-MAD-XS, many with annealing, that varied the grains' slide and the boundary's number of atoms, and exchanged unlike atoms, at the crystal's own composition. The learned PET-MAD ranked the best, and another learned potential annealed the lowest again. r²SCAN relaxed 11 candidates, and this is the lowest that ended soundly, as the relaxation's mesh ranked them. No larger repeat was tried, and the search kept the boundary to a layer about 10 Å thick.", "tests": "These tests began from our usual meshes, which have a single layer of k-points along the normal. We tested one randomly drawn high-angle boundary in each of nine conductors, in r²SCAN. Grains about 1.7 times as thick changed the energy by at most 3%. Outside MoSi2, they changed the resistance by 4% in Cu and by under 2% in the rest. In six, 18 Å of each crystal in place of 11, and a finer sum over k-points, each changed the resistance by under 1%. MoSi2's changed by 7% with a longer slab and by 2% with a finer sum. Searches twice as long, from other seeds, changed the energy by at most 1.9% for eight boundaries in elemental metals and eight in compounds, but two of their resistances by 5 and 9%. For one boundary each in CoAl, RhAl, IrAl, NiSi and NiSi2, 22 Å of each crystal in place of 15 changed the resistance by at most 0.4%, though a crystal's potential had strayed by up to 0.5 eV. On 15 ordered grain boundaries in 11 conductors, 25 Å of each crystal in the slab changed the resistance by at most 0.5%. As a second code, SIESTA with TBtrans repeated 21 of our smaller general boundaries and faults in PBEsol, on the same structures and by the same formula. Of those, 9 had guests, and all were drawn at random. Our DFT code's whole resistance differed from SIESTA's by a median 0.9%, and by at most 19%.", "lab_check": "We found no usable measurement of the resistance of a boundary or fault in such a compound. On elemental metals' clean boundaries this method missed its lab check, as in earlier studies, since real polycrystals resisted up to several times as much. These energies haven't been compared with measurements.", "geometry": {"chosen": "At random, from the boundaries with unlike planes on the two sides that fit a small periodic cell, are turned by over 15° and lie over 10° from a symmetric one. It stands for a general boundary, but isn't a draw from a real film's.", "lower grain": {"plane": "(-1 3 -2)", "along_x": "[-3 -1 0]"}, "upper grain": {"plane": "(-1 0 1)", "along_x": "[0 -1 0]"}, "disorientation_deg": 82, "that_smallest_equivalent_rotation's_axis_from_the_boundary's_normal_deg": 90, "largest_strain_of_either_grain_in_the_plane_percent": 0.24, "r²SCAN_lattice_constants_A": [4.779, 8.228, 8.521]}, "doubts": ["Some of these results are doubtful; see the notes after them."], "energy_J_m2": {"r²SCAN": 1.03, "PBEsol": 1.03, "RPBE": 0.94}, "resistance": {"r²SCAN": {"specific_resistance_fOhm_m2": 2.01, "conductance_per_fOhm_m2": 0.2795, "perfect_crystal's_ballistic_conductance_per_fOhm_m2": {"lower grain": 0.629, "upper grain": 0.645}, "percent_of_channels_reflected": {"lower grain": 55.6, "upper grain": 56.7}, "percent_that_must_reflect_for_want_of_a_channel_at_the_same_wavevector_of_this_cell": {"lower grain": 8.0, "upper grain": 10.0}, "change_in_the_resistance_on_every_other_k_point_percent": 2.5}, "PBEsol": {"specific_resistance_fOhm_m2": 2.01, "conductance_per_fOhm_m2": 0.2792, "perfect_crystal's_ballistic_conductance_per_fOhm_m2": {"lower grain": 0.629, "upper grain": 0.645}, "percent_of_channels_reflected": {"lower grain": 55.6, "upper grain": 56.7}, "percent_that_must_reflect_for_want_of_a_channel_at_the_same_wavevector_of_this_cell": {"lower grain": 7.0, "upper grain": 10.0}, "change_in_the_resistance_on_every_other_k_point_percent": 2.8}, "LAK": {"specific_resistance_fOhm_m2": 1.97, "conductance_per_fOhm_m2": 0.283, "perfect_crystal's_ballistic_conductance_per_fOhm_m2": {"lower grain": 0.634, "upper grain": 0.649}, "percent_of_channels_reflected": {"lower grain": 55.3, "upper grain": 56.4}, "percent_that_must_reflect_for_want_of_a_channel_at_the_same_wavevector_of_this_cell": {"lower grain": 8.0, "upper grain": 10.0}, "change_in_the_resistance_on_every_other_k_point_percent": 2.6}}, "its_range_across_methods_as_percent_of_their_mean": 1.9, "resistivity_that_one_such_boundary_across_a_line_every_10_nm_would_add_uOhm_cm": {"r²SCAN": 20.1, "PBEsol": 20.1, "LAK": 19.7}, "resistance_over_that_of_a_wall_that_scatters_every_electron_at_random": {"r²SCAN": 1.3, "PBEsol": 1.3, "LAK": 1.3}, "copper_by_the_same_methods": {"of": "the mean of six asymmetric high-angle grain boundaries", "specific_resistance_fOhm_m2": {"r²SCAN": 0.185, "PBEsol": 0.184, "LAK": 0.19}, "this_one's_over_that": {"r²SCAN": 11, "PBEsol": 11, "LAK": 10}}, "another_form_of_this_boundary": {"about": "In r²SCAN, the highest form on which one of the searches ended, as the relaxation's mesh ranked them.", "energy_J_m2": 1.07, "specific_resistance_fOhm_m2": 2.29}, "the_boundary": {"about": "In r²SCAN, against the perfect crystal with as many atoms. An atom is disturbed if its dozen or so nearest neighbours lie, as a root mean square, over 0.25 Å from their places on either side, where one of the wrong element counts as missing.", "repeat's_area_A2": 80.5, "excess_volume_A3_per_A2": 0.04, "disturbed_atoms_per_nm2": 29.8, "thickness_of_their_layer_A": 3.9, "change_in_pairs_within_2.99_A_per_nm2": {"Si–Si": 1.2, "Si–Ti": -9.9, "Ti–Ti": 3.7}, "shortest_distances_A": {"Si–Si": {"here": 2.42, "in_the_bulk": 2.52}, "Si–Ti": {"here": 2.44, "in_the_bulk": 2.55}, "Ti–Ti": {"here": 2.93, "in_the_bulk": 3.19}}, "roomiest_hole's_distance_to_its_atoms_A": {"here": 2.03, "in_the_bulk": 1.74}}, "structure": {"repeat_in_the_plane_A": [[8.2465, 0.0, 0.0], [0.0123, 9.7648, 0.0]], "lower_crystal": {"fills_the_heights_below_A": 0.0, "vectors_A": [[-8.2465, 0.0, 0.0], [-0.0123, -9.7648, 0.0], [-2.0619, -4.3021, 1.0387]], "atoms_A": [["Ti", 4.113, 2.21, -2.596], ["Ti", 6.173, -0.23, -2.598], ["Si", 8.894, -3.237, -3.609], ["Si", 7.565, -2.105, -1.584], ["Si", 7.552, -1.406, -4.701], ["Si", 4.793, 0.945, -0.493]]}, "atoms_between_A": [["Si", 3.468, 8.819, 0.48], ["Si", 5.527, 6.369, 0.483], ["Ti", 0.013, 6.388, 0.511], ["Ti", 6.195, 8.825, 0.513], ["Si", 0.688, 8.841, 0.532], ["Si", 2.743, 6.404, 0.533], ["Si", 3.459, 2.087, 1.534], ["Si", 1.398, 4.527, 1.549], ["Ti", 6.192, 2.1, 1.574], ["Ti", 4.13, 4.543, 1.58], ["Si", 0.685, 2.111, 1.595], ["Si", 6.863, 4.561, 1.598], ["Si", 7.6, 0.198, 2.531], ["Si", 1.42, 7.525, 2.55], ["Ti", 4.153, 7.537, 2.577], ["Ti", 2.077, 0.215, 2.581], ["Si", 4.8, 0.227, 2.602], ["Si", 6.877, 7.558, 2.604], ["Si", 7.586, 3.268, 3.618], ["Ti", 2.086, 3.271, 3.641], ["Si", 5.534, 5.695, 3.649], ["Ti", 0.024, 5.717, 3.666], ["Si", 4.809, 3.276, 3.685], ["Si", 2.747, 5.734, 3.695], ["Si", 3.478, 1.351, 4.601], ["Ti", 6.212, 1.351, 4.601], ["Si", 0.697, 1.374, 4.629], ["Si", 5.547, 8.659, 4.629], ["Ti", 0.046, 8.689, 4.643], ["Si", 2.777, 8.691, 4.673], ["Si", 3.466, 4.437, 5.706], ["Ti", 6.177, 4.479, 5.766], ["Si", 0.697, 4.48, 5.772], ["Si", 6.892, 6.917, 5.785], ["Si", 1.433, 6.878, 5.797], ["Ti", 4.155, 6.888, 5.874], ["Si", 7.601, 2.534, 6.518], ["Si", 1.458, 0.0, 6.626], ["Si", 4.791, 2.51, 6.663], ["Si", 6.906, 0.04, 6.681], ["Ti", 4.199, 0.026, 6.699], ["Ti", 2.067, 2.55, 6.728], ["Si", 7.546, 5.668, 7.856], ["Ti", 2.112, 5.579, 7.901], ["Si", 2.794, 8.069, 8.028], ["Ti", 0.088, 8.094, 8.035], ["Si", 5.625, 8.036, 8.063], ["Si", 4.809, 5.701, 8.07], ["Si", 3.587, 3.499, 8.512], ["Si", 2.723, 0.953, 8.518], ["Ti", 0.063, 1.26, 8.525], ["Ti", 6.219, 3.587, 8.552], ["Si", 5.693, 1.102, 8.567], ["Si", 0.554, 3.691, 8.576], ["Ti", 4.168, 9.624, 10.253], ["Si", 7.013, 9.601, 10.297], ["Si", 1.329, 9.629, 10.333], ["Si", 7.815, 7.164, 10.409], ["Si", 4.844, 7.221, 10.41], ["Ti", 2.086, 2.401, 10.433], ["Ti", 2.204, 7.278, 10.434], ["Ti", 4.205, 4.827, 10.49], ["Si", 1.534, 4.893, 10.522], ["Si", 4.899, 2.357, 10.522], ["Si", 6.923, 4.808, 10.543], ["Si", 7.522, 2.399, 10.565], ["Si", 5.53, 8.559, 12.464], ["Ti", 6.268, 6.155, 12.478], ["Si", 3.469, 1.189, 12.48], ["Si", 0.822, 1.219, 12.506], ["Si", 2.839, 8.541, 12.515], ["Ti", 0.039, 8.564, 12.526], ["Ti", 6.276, 1.199, 12.534], ["Si", 0.797, 6.146, 12.541], ["Si", 2.886, 3.652, 12.542], ["Si", 3.463, 6.108, 12.542], ["Ti", 0.106, 3.694, 12.551], ["Si", 5.537, 3.671, 12.581], ["Ti", 2.141, 0.06, 14.59], ["Si", 4.918, 0.058, 14.597], ["Ti", 4.2, 7.388, 14.599], ["Ti", 4.195, 2.487, 14.6], ["Si", 1.41, 2.49, 14.607], ["Si", 6.988, 7.385, 14.607], ["Ti", 2.134, 4.938, 14.613], ["Si", 7.604, 0.059, 14.618], ["Si", 1.419, 7.393, 14.618], ["Si", 6.977, 2.493, 14.619], ["Si", 7.593, 4.934, 14.62], ["Si", 4.912, 4.94, 14.622]], "upper_crystal": {"fills_the_heights_above_A": 15.647, "vectors_A": [[0.0062, 4.8824, 0.0], [-8.2465, 0.0, 0.0], [4.1222, -1.1683, 2.0842]], "atoms_A": [["Ti", 2.146, 9.826, 14.606], ["Ti", 4.203, 7.385, 14.605], ["Si", 7.603, 4.944, 14.606], ["Si", 4.922, 4.944, 14.606], ["Si", 6.987, 7.385, 14.605], ["Si", 1.421, 7.385, 14.605]]}}, "notes_on_the_results": {"doubts": ["Fewer than two of the independent searches ended on a form that r²SCAN puts within 0.03 J/m² of this one, so a lower one may well exist.", "In r²SCAN another form, within 0.04 J/m² of this one, resists 14% more."]}, "run_times": ["r²SCAN relaxation of the bulk, in our DFT code (6 atoms): 46 s on 16 vCPUs (AMD EPYC).", "r²SCAN relaxation of the two strained crystals, in our DFT code (6 atoms): 241 s on 16 vCPUs (AMD EPYC).", "search for the boundary's low forms, on the learned potentials PET-MAD-XS and PET-MAD, 5 runs: 5,436 to 5,490 s each on 32 vCPUs (AMD EPYC).", "anneals by molecular dynamics, and relaxations with a learned potential, and not DFT, 3 runs (168 to 180 atoms): 501 to 714 s each on one shared H100.", "r²SCAN relaxation of a form of the boundary, in our DFT code, 10 runs (168 to 192 atoms): 10 to 15 s each on one H200.", "r²SCAN single points of the grains' perfect crystals, in our DFT code, 2 runs (6 atoms): 9 to 16 s each on one H200.", "r²SCAN relaxation of a form of the boundary, in our DFT code (174 atoms): 10 s on one H100.", "r²SCAN single point of the bicrystal, in our DFT code, 2 runs (180 atoms): 29 to 30 s each on one H200.", "PBEsol relaxation of the bulk, in our DFT code (6 atoms): 30 s on 16 vCPUs (AMD EPYC).", "PBEsol single point of the bicrystal, in our DFT code (180 atoms): 22 s on one H200.", "PBEsol single points of the grains' perfect crystals, in our DFT code (6 atoms): 14 s on one H200.", "RPBE relaxation of the bulk, in our DFT code (6 atoms): 29 s on 16 vCPUs (AMD EPYC).", "RPBE single point of the bicrystal, in our DFT code (180 atoms): 23 s on one H200.", "RPBE single points of the grains' perfect crystals, in our DFT code (6 atoms): 15 s on one H200.", "r²SCAN transmission in our DFT code, 2 runs (258 atoms): 57 to 61 s each on one H200.", "PBEsol transmission in our DFT code (258 atoms): 60 s on one H200.", "LAK transmission in our DFT code (258 atoms): 104 s on one H200."]}